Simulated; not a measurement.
{"formula": "Ca2Hf7O16", "space_group": "R-3", "property": "surface energy and band edges", "of": {"face": "(0 0 0 1)", "termination": "3 O, with 3 Hf at 0.58 Å beneath it as cut"}, "method": {"name": "r²SCAN on a slab, with HSE06 for the band edges that are marked so", "program": "dft", "known_error": "In our tests on ten faces, ionisation energies were on average 0.4 eV off in HSE06 and 0.8 in r²SCAN, and up to 1.1 and 1.7 too low (MgO), and seven faces' affinities 0.3 and 0.4 eV off on average, and up to 0.9 and 1.2; the surface energy is untested."}, "notes": ["The band edges are the crystal's own, and leave out the face's states in the gap.", "The cut breaks 17.3 Hf–O (2.20 Å) bonds per nm², for the two new faces together.", "The slab is bare and stoichiometric. A learned potential (PET-OMat) chose its cut and starting positions, from which r²SCAN relaxed it, with its middle held. A reconstruction may have been missed.", "The values leave out spin–orbit coupling.", "The remaining notes are on the crystal's structure and ground state.", "The gap in r²SCAN is typically 20 to 30% too narrow, by our tests."], "structure": {"cell": {"a": 6.327, "c": 26.355}, "sites": [["Ca", "6c", 0, 0, 0.3333], ["Hf", "3a", 0, 0, 0], ["Hf", "18f", 0.0016, 0.3725, 0.8859], ["O", "6c", 0, 0, 0.238], ["O", "6c", 0, 0, 0.4263], ["O", "18f", 0.0077, 0.2882, 0.9596], ["O", "18f", 0.0135, 0.2877, 0.1361]], "relaxed_in": "r²SCAN", "starting_structure": "a calculated one from the Materials Project", "slab": {"atoms": 75, "thickness_A": 26.4, "surface_cell": {"a": 6.33, "b": 6.33, "gamma": 120.0}}}, "values": {"surface_energy_J_per_m2": 1.31, "ionisation_energy_eV": 6.63, "electron_affinity_eV": 1.73, "ionisation_energy_hse06_eV": 7.26, "electron_affinity_hse06_eV": 1.28, "gap_at_face_eV": 4.67, "filled_surface_states_above_valence_top_eV": 0.24, "tensile_surface_stress_averaged_over_directions_N_per_m": 5.7, "outer_atoms_move_out_from_slab_middle_A": {"O": 0.0}}, "ground_state": {"method": "r²SCAN", "program": "dft", "energy_above_hull_meV_per_atom": 3, "magnetic_order": "none"}, "run_times": {"this_property": ["The learned potential PET-OMat, first guess at the structure, which DFT may not use (25 atoms): 11 s on 4 vCPUs (AMD EPYC).", "The learned potential PET-OMat, screening and relaxations of candidate slabs, 4 runs: from 1.7 min (at most 128 atoms, 1 face) to 7.9 min (at most 128 atoms, 13 faces) on 16 vCPUs (AMD EPYC), summing to 15 min.", "r²SCAN relaxation in a fixed cell, 8 runs (cell with vacuum): from 43 s (50 atoms, 9 k-points, 5 steps) to 52 min (150 atoms, 4 k-points, 11 steps) on 16 vCPUs, summing to 97 min.", "r²SCAN single point, 12 runs: from 12 s (50 atoms, 16 k-points, cell with vacuum) to 6.0 min (150 atoms, 6 k-points, cell with vacuum) on 16 vCPUs (AMD EPYC), summing to 19 min.", "r²SCAN single point, 3 runs: from 27 s (50 atoms, 4 k-points, cell with vacuum) to 36 s (25 atoms, 60 k-points) on 4 vCPUs (AMD EPYC), summing to 92 s.", "r²SCAN single point with band energies, 4 runs (cell with vacuum): from 49 s (75 atoms, 16 k-points, bands at 8 k-points) to 14 min (150 atoms, 6 k-points, bands at 14 k-points) on 16 vCPUs (AMD EPYC), summing to 29 min.", "r²SCAN single point with band energies (25 atoms, 25 k-points, bands at 1 k-point): 23 s on 4 vCPUs (Intel Xeon).", "HSE06 single point with band energies (25 atoms, 25 k-points, bands at 2 k-points): 58 s on 16 vCPUs (AMD EPYC).", "HSE06 single point, 3 runs (4 k-points, cell with vacuum): from 31 min (75 atoms) to 1.9 h (100 atoms) on 32 vCPUs, summing to 2.9 h.", "HSE06 single point (50 atoms, 4 k-points, cell with vacuum): 3.2 min on 16 vCPUs (AMD EPYC).", "Together these used 138 vCPU-hours.", "These runs were for 4 cuts of its faces together."]}}